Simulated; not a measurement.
{"material": "ZrO2 with Co on 9.38% of the cation sites and compensating vacancies on 4.69% of the O sites, stress-free", "series": ["ZrO2 with 3 X on cation sites and 3 anion vacancies, in a cell of 32 formula units, stress-free: the element X changes", "Fluorite oxides with 3 Co on cation sites and 3 anion vacancies, in a cell of 32 formula units, stress-free: the host changes", "ZrO2 with n Co on cation sites and n anion vacancies, in a cell of 32 formula units, stress-free: the number n changes"], "method": "Plane-wave PAW DFT in our DFT code, with static nuclei, in a neutral periodic cell of 32 formula units, Zr29Co3O61. Structures were searched with the learned potential PET-MAD, which also proposed the steps, and relaxed on r²SCAN+rVV10's forces at the k-point (¼, ¼, ¼). Values in r²SCAN, PBEsol and LDA are each relaxed again in that functional, on its own lattice, and HSE06's are single points on the r²SCAN+rVV10 structures. Energies, gaps and charges are taken on four k-points that include Γ, after a search for lower electronic states, which also tries spin in the main method, and in the others if the gap is narrow. A gap is between the last filled and the first empty level there, a defect's included. The smooth cutoff is centred at 570 eV, or 510 eV in HSE06. The cell's edges are free and its angles held. The polar phase's long axis is a, its polar and spacer layers alternate along b, and its polar axis is c. Space groups are those of the pure oxides. The starting state was tested for a plateau by relaxing its atoms further, towards 0.001 eV/Å, and then its cell if they moved, and any fall of over 0.5 meV per formula unit was kept. The reversed states and any minimum on a route weren't tested so. The cations are in one fixed quasi-random arrangement. The moments of Co start high and parallel, and there is no Hubbard U. The search for lower states seldom changes that order, though opposed moments can lie lower, and by unlike amounts in different structures. Coordinations are Hoppe's effective ones, with their weighted bond lengths. The dopants' and vacancies' sites aren't searched again in the reversed state, so it can differ in energy. Uniform reversal is a climbing elastic band on which the rows of anions along c are held in step, as is the ions' net shift along a and b. The atoms are otherwise free. A barrier is its top over the starting state. That top wasn't tested for a second unstable direction, so a lower way may lie beside it. The polarisation is half the charge that a reversal moves along c, by Berry phases. Those phases, and the images' and the reversed state's energies, are at (¼, ¼, ¼). The steepest slope is the field along c at which the band's own path would run downhill throughout. Nothing is relaxed in a field, so it only estimates the intrinsic coercive field. Real films switch by nuclei and moving walls, at lower fields.", "known_errors": ["The checks against measurements give mean differences, for r²SCAN+rVV10 unless another method is named. Our marks were set beforehand. A value's is in brackets, and changes between compositions or stresses have to be within 50% of their size, with 80% going the right way.", "The polarisation by the tetragonal route, against spontaneous ones inferred from Y-doped HfO2 films: 12% off on 3 values (mark 20%). This met our marks.", "That polarisation, against √3 times the remanent one of (111) HfO2 films with Ce, Y or Zr: 2.1 times as large on 5 values (mark 20%); the changes are 46% off; 2 of 2 go the right way. This missed our marks. A remanent value counts only the part of a film that is polar and switches.", "The steepest slope of a uniform reversal's energy against its polarisation, on the route where it's least, against the coercive fields along c of (111) HfO2 films with Ce, Y or Zr: 7.7 times as large on 5 values (mark 50%). This missed our marks. Films switch by nuclei and moving walls.", "Barriers have no measured values. Other dopants weren't checked, nor the effects of vacancies or strain.", "VASP's r²SCAN+rVV10 differs by 4% on 22 barriers (of 74 meV per formula unit on average).", "In undoped crystals, on 24 barriers (of 106 meV per formula unit on average), the differences from the RPA are 5% for r²SCAN+rVV10, 7% for r²SCAN, 5% for PBEsol, 9% for LDA and 12% for HSE06.", "The free path is searched twice, the second time harder, and the lower sound one is kept. ", "Our DFT code warns that the Berry phases' mesh is coarse, but 2×2×4 k-points changed 15 polarisations by 0.3% at most.", "Another quasi-random arrangement of the dopants changed 48 uniform barriers by 11% on average, and 37 meV per formula unit at most."], "starting_state": {"r²SCAN+rVV10": {"a_b_c_A": [5.236, 5.051, 5.106], "volume_per_cation_site_A3": 33.76, "by_element": {"Co": {"coordination": 5.2, "bond_A": 2.075, "bader_charge_e": 1.37}, "Zr": {"coordination": 6.5, "bond_A": 2.133, "bader_charge_e": 2.68}, "O": {"coordination": 3.4, "bond_A": 2.13, "bader_charge_e": -1.34}}, "mean_anion_shifts_from_fluorite_A": {"tetragonal_along_a": 0.333, "polar_along_c": 0.246, "antipolar_along_c": 0.269}, "moment_muB": 9.0}, "gap_eV": {"r²SCAN+rVV10": 1.88, "HSE06": 4.15}}, "uniform_reversal": {"by the tetragonal structure": {"motion": "The threefold oxygens go back through their fluorite sites, and the same layers end polar.", "no_band_to_a_reversed_state": "In r²SCAN+rVV10 the reversed state relaxed to a structure nearer to the tetragonal phase. It ended 0.40 Å rms from the pure tetragonal phase, with 8 atoms over 0.7 Å from its sites, and 24% of the way to the polar phase.", "barrier_to_the_tetragonal_phase_meV_per_formula_unit": {"r²SCAN+rVV10": 37.2, "HSE06": 36.8}, "r²SCAN+rVV10": {"tetragonal_minimum": "yes", "anions'_mean_travel_against_the_cations_A": 0.226, "effective_charge_of_an_anion_over_that_travel_e": -1.96, "images": {"charge_switched_uC_per_cm2": [0.0, 5.6, 12.7, 19.9, 26.2, 33.5, 40.1], "energy_meV_per_formula_unit": [0.0, 7.0, 26.3, 37.2, 32.7, 19.8, 11.8], "largest_force_left_eV_per_A": 0.08}}, "top": {"r²SCAN+rVV10": {"a_b_c_A": [5.212, 5.075, 5.096], "volume_per_cation_site_A3": 33.7, "by_element": {"Co": {"coordination": 4.6, "bond_A": 2.055, "bader_charge_e": 1.39}, "Zr": {"coordination": 6.3, "bond_A": 2.132, "bader_charge_e": 2.68}, "O": {"coordination": 3.3, "bond_A": 2.129, "bader_charge_e": -1.34}}, "mean_anion_shifts_from_fluorite_A": {"tetragonal_along_a": 0.28, "polar_along_c": 0.129, "antipolar_along_c": 0.125}, "moment_muB": 9.0}, "gap_eV": {"r²SCAN+rVV10": 1.8, "HSE06": 3.76}}}, "with the layers changing roles": {"motion": "The spacer layers turn polar as the polar ones turn into spacers. Halfway is the Pbcn structure, or the tetragonal one where the antipolar shift vanishes.", "no_band_to_a_reversed_state": "In r²SCAN+rVV10 the reversed state relaxed to a structure nearer to the tetragonal phase. It ended 0.22 Å rms from the pure tetragonal phase, with 1 atom over 0.7 Å from its sites, and 11% of the way to the antipolar phase."}, "across the cation planes": {"motion": "The threefold oxygens go on through a plane of cations, by the Pbcm structure. That moves charge the opposite way to the other two routes.", "no_band_to_a_reversed_state": "In r²SCAN+rVV10 the reversed state relaxed to a structure nearer to the tetragonal phase. It ended 0.40 Å rms from the pure tetragonal phase, with 8 atoms over 0.7 Å from its sites, and 23% of the way to the antipolar phase."}}, "run_times": ["tighter r²SCAN+rVV10 relaxations of the phases in our DFT code, 11 runs (93 atoms): 225 to 491 s each on 8 vCPUs (AMD EPYC, Intel Xeon).", "one route's r²SCAN+rVV10 relaxations and elastic bands in our DFT code, with starts and steps from PET-MAD, 3 runs (93 atoms): 658 to 2,309 s each on 8 vCPUs (AMD EPYC).", "r²SCAN+rVV10 single points in our DFT code, with a search for lower electronic states and Bader charges (93 atoms): 2,326 s on 8 vCPUs (AMD EPYC).", "the phases, bands and saddle relaxed again in r²SCAN, in our DFT code, with steps from PET-MAD (93 atoms): 1,215 s on 8 vCPUs (Intel Xeon).", "tighter r²SCAN relaxations of the phases in our DFT code (93 atoms): 749 s on 8 vCPUs (Intel Xeon).", "r²SCAN single points in our DFT code, with a search for lower electronic states (93 atoms): 1,719 s on 8 vCPUs (AMD EPYC).", "the phases, bands and saddle relaxed again in PBEsol, in our DFT code, with steps from PET-MAD (93 atoms): 725 s on 8 vCPUs (AMD EPYC).", "tighter PBEsol relaxations of the phases in our DFT code (93 atoms): 369 s on 8 vCPUs (AMD EPYC).", "PBEsol single points in our DFT code, with a search for lower electronic states (93 atoms): 1,441 s on 8 vCPUs (AMD EPYC).", "the phases, bands and saddle relaxed again in LDA, in our DFT code, with steps from PET-MAD (93 atoms): 989 s on 8 vCPUs (Intel Xeon).", "tighter LDA relaxations of the phases in our DFT code (93 atoms): 304 s on 8 vCPUs (AMD EPYC).", "LDA single points in our DFT code, with a search for lower electronic states (93 atoms): 823 s on 8 vCPUs (AMD EPYC).", "HSE06 single points in our DFT code, with a search for lower electronic states (93 atoms): 11,550 s on 16 vCPUs (Intel Xeon).", "r²SCAN+rVV10 single points in our DFT code, with a search for lower electronic states and Berry phases (93 atoms): 3,706 s on 16 vCPUs (Intel Xeon).", "r²SCAN+rVV10 single points in our DFT code, with a search for lower electronic states (93 atoms): 1,100 s on 16 vCPUs (Intel Xeon)."]}